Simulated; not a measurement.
{"property": "energy of a planar fault", "host": "InSb", "host_structure": "zinc-blende", "fault": "shifted antiphase boundary on (1 1 0)", "series": ["The shifted antiphase boundary on (1 1 0) in zinc-blende crystals", "Planar faults in zinc-blende InSb"], "definition": "The energy is the excess over the perfect crystal, for each unit of the fault's area. The two elements change places across the boundary, and one side is shifted by 1/4[1 -1 2], so that as built no like atoms bond. As it relaxed, its two sides moved 0.3 Å sideways from the ideal structure's.", "method": "r²SCAN, with plane waves and PAW, in a periodic cell of 52 atoms with no vacuum, and two boundaries in its 61 Å. The learned potential PET-MAD relaxed 4 shaken starts, and 4 in cells doubled in the plane. r²SCAN relaxed the ideal structure, the potential's lowest and a shake of the best, with the atoms and the cell's third vector free. No atom was added or removed. The plane waves faded out smoothly about a cutoff of 360 eV, with Gaussian smearing of 0.01 eV, and energies are taken to zero width. It was relaxed on 6×4×1 k-points, and its energy is on 10×7×1. The DFT code's search for lower electronic states ran on each final structure, and included magnetic ones. HSE06, PBEsol and LDA repeated it as single points on r²SCAN's structures, at 300, 300 and 300 eV. The structures were scaled by 0.995 for PBEsol and 0.984 for LDA, which brings the pure host to that functional's own volume. HSE06 took the coarser mesh, and its energies add r²SCAN's change from that to the finer one. TASK gave band edges alone. There is no spin–orbit coupling, and no vibration or temperature. Neighbours are listed out to 3.46 Å, or to 1.22 times the nearest one's distance if that is more.", "known_errors": "Boundaries of this sort haven't been checked against measurements. Cells half as long again moved 14 faults' energies by 1.2 mJ/m² (0.5%) on average, and at most by 9 (2.5%). A search with about three times the starts changed none of 19 boundaries drawn at random.", "doubts": ["Some of these results are doubtful; see the notes after them."], "fault_energy_mJ_per_m2": {"r2SCAN": 417, "HSE06": 410, "PBEsol": 391, "LDA": 431}, "agreement": "The methods agree on the sign. They span 40, or 10% of their mean size.", "band_edges": {"about": "These are one-electron levels of the repeated cell, with no exciton. Each shift is from the perfect crystal's edge, aligned by the atoms' potentials midway between faults, and a narrowing over the gap means that the bands overlap. r²SCAN looked for the edges at the crystal's valleys and along lines of the plane's zone, and the other functionals took its best k-points, which are in the cell's first two reciprocal vectors. A share is a level's within 4 Å of a fault's middle, where 31% of the atoms lie. A level that the fault binds weakly or repels depends on the faults' spacing. A shift away from the gap comes from the repetition, and a lone fault has none. Against 12 measured falls of an exciton's energy at stacking faults, HSE06's narrowing had a median error of 23% (0.03 eV). It was within 15% for six of seven faults in 4H-SiC and 78% too large for the (4,1) fault, and 31 to 52% too small in GaN, ZnO and GaAs. Other boundaries' levels weren't checked. Cells half as long again moved five narrowings by 0.02 eV (14%) on average, and more than doubled 3C-SiC's, which is polar.", "HSE06": {"perfect_gap_eV": 0.25, "narrowing_eV": 0.043, "last_filled_level": {"shift_eV": 0.118, "share_near_a_fault": 0.85, "k_in_the_plane": [0.0, 0.0]}, "first_empty_level": {"shift_eV": 0.075, "share_near_a_fault": 0.3, "k_in_the_plane": [0.0, 0.0]}}, "TASK": {"perfect_gap_eV": 0.391, "narrowing_eV": 0.053, "last_filled_level": {"shift_eV": 0.132, "share_near_a_fault": 0.85, "k_in_the_plane": [0.0, 0.0]}, "first_empty_level": {"shift_eV": 0.079, "share_near_a_fault": 0.29, "k_in_the_plane": [0.0, 0.0]}}, "agreement_on_the_narrowing": "The methods agree on the sign. They span 0.01, or 21% of their mean size."}, "at_the_fault_r2SCAN": {"energy_for_each_cell_of_the_plane_meV": 791.3, "area_of_that_cell_ang2": 30.39, "on_the_coarser_mesh_mJ_per_m2": 416, "expansion_along_the_normal_ang": 0.427, "nearest_inequivalent_atoms": [{"element": "Sb", "height_ang": -3.74, "neighbours_ang": "1 In at 2.804, 2 In at 2.816, 1 In at 2.834", "bader_charge_e": -0.52}, {"element": "In", "height_ang": -3.68, "neighbours_ang": "2 Sb at 2.816, 1 Sb at 2.828, 1 Sb at 2.844", "bader_charge_e": 0.54}, {"element": "In", "height_ang": -1.55, "neighbours_ang": "1 Sb at 2.804, 2 Sb at 2.837, 1 Sb at 2.935", "bader_charge_e": 0.54}, {"element": "Sb", "height_ang": -1.34, "neighbours_ang": "1 In at 2.828, 2 In at 2.837, 1 In at 2.935", "bader_charge_e": -0.56}]}, "starts_on_the_coarser_mesh_r2SCAN": [{"start": "the ideal structure", "atoms": 52, "energy_mJ_per_m2": 416, "sideways_move_from_the_ideal_ang": 0.32, "ended": "as the one given"}, {"start": "the potential's lowest", "atoms": 52, "energy_mJ_per_m2": 416, "sideways_move_from_the_ideal_ang": 0.31}, {"start": "a shake of the best", "atoms": 52, "energy_mJ_per_m2": 416, "sideways_move_from_the_ideal_ang": 0.32}], "perfect_crystal_r2SCAN": {"space_group": "F-43m (216)", "unstrained_cell_to_which_the_indices_refer": {"a_ang": 6.555, "b_ang": 6.555, "c_ang": 6.555, "alpha": 90.0, "beta": 90.0, "gamma": 90.0}, "bulk_modulus_at_fixed_shape_and_sites_GPa": 43, "unstrained_gap_eV": 0.03, "atoms": [{"element": "In", "neighbours_ang": "4 Sb at 2.839", "bader_charge_e": 0.54}, {"element": "Sb", "neighbours_ang": "4 In at 2.839", "bader_charge_e": -0.54}]}, "structure_r2SCAN": {"space_group": "Pmmn (59)", "cell_ang": [[4.635, 0.0, 0.0], [0.0, 6.555, 0.0], [0.0, 0.0, 61.112]], "atoms_ang": ["In 2.318 3.436 0.718", "Sb 0.000 5.074 0.712", "In 0.000 0.160 3.026", "Sb 2.318 1.797 3.038", "In 2.318 3.435 5.360", "Sb 0.000 5.072 5.339", "In 0.000 0.167 7.643", "Sb 2.318 1.797 7.682", "In 2.318 3.456 9.991", "Sb 0.000 5.054 9.935", "In 0.000 0.253 12.122", "Sb 2.318 1.876 12.337", "Sb 0.000 -0.237 15.016", "In 2.318 1.386 15.230", "Sb 2.318 3.140 17.418", "In 0.000 4.738 17.361", "Sb 0.000 -0.158 19.670", "In 2.318 1.472 19.709", "Sb 2.318 3.122 22.013", "In 0.000 4.759 21.992", "Sb 0.000 -0.158 24.315", "In 2.318 1.479 24.326", "Sb 2.318 3.121 26.640", "In 0.000 4.758 26.634", "Sb 0.000 -0.159 28.954", "In 2.318 1.479 28.954", "Sb 2.318 3.121 31.268", "In 0.000 4.758 31.274", "Sb 0.000 -0.158 33.594", "In 2.318 1.479 33.582", "Sb 2.318 3.122 35.896", "In 0.000 4.759 35.916", "Sb 0.000 -0.158 38.238", "In 2.318 1.472 38.199", "Sb 2.318 3.140 40.491", "In 0.000 4.738 40.547", "Sb 0.000 -0.237 42.893", "In 2.318 1.386 42.678", "In 0.000 0.253 45.787", "Sb 2.318 1.876 45.572", "In 2.318 3.456 47.917", "Sb 0.000 5.054 47.974", "In 0.000 0.167 50.265", "Sb 2.318 1.797 50.226", "In 2.318 3.435 52.548", "Sb 0.000 5.072 52.569", "In 0.000 0.160 54.882", "Sb 2.318 1.797 54.871", "In 2.318 3.436 57.190", "Sb 0.000 5.074 57.196", "In 0.000 0.160 59.510", "Sb 2.318 1.798 59.510"]}, "notes_on_the_results": {"doubts": ["In HSE06 the DFT code warned of gap_may_close. That is a numerical caution on a cell with little or no gap, and not a finding."]}, "run_times": ["r²SCAN relaxation of the perfect crystal, in the DFT code (2 atoms): 9 s on 8 vCPUs (AMD EPYC).", "a search of a boundary's structures on the learned potential PET-MAD (52 atoms): 48 s on 16 vCPUs (Intel Xeon).", "r²SCAN relaxation of a fault, with single points of it and of the perfect crystal, in the DFT code (52 atoms): 3,300 s on 16 vCPUs (Intel Xeon).", "HSE06 single points on r²SCAN's structures, in the DFT code (52 atoms): 718 s on 16 vCPUs (AMD EPYC).", "PBEsol search for the perfect crystal's volume, in the DFT code (2 atoms): 16 s on 8 vCPUs (Intel Xeon).", "PBEsol single points on r²SCAN's structures, in the DFT code (52 atoms): 258 s on 16 vCPUs (Intel Xeon).", "LDA search for the perfect crystal's volume, in the DFT code (2 atoms): 14 s on 8 vCPUs (Intel Xeon).", "LDA single points on r²SCAN's structures, in the DFT code (52 atoms): 175 s on 16 vCPUs (Intel Xeon).", "TASK single points on r²SCAN's structures, in the DFT code (52 atoms): 789 s on 16 vCPUs (AMD EPYC)."]}